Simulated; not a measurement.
{"formula": "AgMnInTe3", "space_group": "Cm", "property": "magnetic ground state among collinear orders", "method": {"name": "r²SCAN+rVV10", "program": "dft", "known_error": "On insulators without a U in our tests, it told rightly whether a magnet has a net moment or is an antiferromagnet in 124 of 135, missed measured ordered moments by 0.4 μB on average, and gave an order to 9 of 22 that really have none. Its competing phases and elements may have used one too. Put on one zero, their energies agreed within 0.13 meV per atom in nine of ten, but about one magnetic run in fifty ended in another state."}, "notes": ["The moments are spins alone, and a site's is that within a sphere whose radius is about 0.4 of its atom's shortest bond.", "The values with spin–orbit coupling rest on a further run, with no atom moved and the spins started along c. All the others leave it out.", "Without a U, the gap in r²SCAN+rVV10 of a compound with moments on an open d shell can be several times too narrow."], "caution": "Some of these results are doubtful; see the notes after them.", "values": {"magnetic_order": "antiferromagnetic", "kind_of_order_is_decided_in_this_method": true, "net_moment_μB_per_formula_unit": 0.0, "site_moments_μB": {"Mn": [4.32, -4.32]}, "with_spin_orbit": {"sizes_of_spin_moments_μB": {"Mn": 4.31}}, "without_it_on_the_same_k_points": {"sizes_of_spin_moments_μB": {"Mn": 4.31}}, "list_of_orders": [{"order": "the ground state's order (spins opposed in all of the Mn–Mn pairs at 4.53 Å, none at 6.40 Å and half at 7.81 Å)", "energy_meV_per_magnetic_atom": -37}, {"order": "spins opposed in all of the Mn–Mn pairs at 4.53 Å, all at 6.40 Å and half at 7.81 Å", "energy_meV_per_magnetic_atom": -31}, {"order": "spins opposed in none of the Mn–Mn pairs at 4.53 Å, all at 6.40 Å and all at 7.81 Å", "energy_meV_per_magnetic_atom": -11.9}, {"order": "spins opposed in none of the Mn–Mn pairs at 4.53 Å, all at 6.40 Å and none at 7.81 Å", "energy_meV_per_magnetic_atom": -10.6}, {"order": "parallel spins", "energy_meV_per_magnetic_atom": 0}]}, "structure": {"cell": {"a": 14.939, "b": 4.511, "c": 6.404, "beta": 115.21}, "sites": [["Ag", "2a", 0, 0, 0], ["Mn", "2a", 0.3362, 0, 0.3369], ["In", "2a", 0.6657, 0, 0.6827], ["Te", "2a", 0.17, 0, 0.4168], ["Te", "2a", 0.4946, 0, 0.7472], ["Te", "2a", 0.8357, 0, 0.1008]], "relaxed_in": "r²SCAN+rVV10", "starting_structure": "a calculated one, made by putting other elements into a structure from the Materials Project or the Crystallography Open Database and relaxing it with the learned potential PET-OMat"}, "ground_state": {"method": "r²SCAN+rVV10", "program": "dft", "energy_above_hull_meV_per_atom": 21}, "notes_on_the_results": {"notes": ["By their coarse meshes of k-points, the list's energies can be several meV off.", "Spins are opposed in all of the Mn–Mn pairs at 4.51 Å and in none at 6.40 Å. The spins form alternating (110) layers, 4.3 Å apart.", "This is the lowest state found from six collinear starts. The list's distances and energies, per Mn, are from rougher runs with fewer k-points, on the structure relaxed from parallel spins. With the two compared states relaxed and with the full k-points, this state lies 35 meV per Mn below parallel spins. The list leaves out further states, from −9.2 up."]}}